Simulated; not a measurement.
{"formula": "Cs2HfF6", "space_group": "P-3m1", "property": "surface energy and band edges", "of": {"face": "(0 0 0 1)", "termination": "Cs, with 3 F at 0.40 Å beneath it as cut"}, "method": {"name": "r²SCAN on a slab, with HSE06 for the band edges that are marked so", "program": "dft", "known_error": "In our tests on ten faces, ionisation energies were on average 0.4 eV off in HSE06 and 0.8 in r²SCAN, and up to 1.1 and 1.7 too low (MgO), and seven faces' affinities 0.3 and 0.4 eV off on average, and up to 0.9 and 1.2; the surface energy is untested."}, "notes": ["The cut breaks 17.0 Cs–F (3.10 Å) bonds per nm², for the two new faces together.", "The slab is bare and stoichiometric. A learned potential (PET-OMat) chose its cut and starting positions, from which r²SCAN relaxed it, with its middle held. A reconstruction may have been missed.", "The values leave out spin–orbit coupling.", "The remaining notes are on the crystal's structure and ground state.", "The gap of a halide in r²SCAN is typically 25 to 35% too narrow, by our tests."], "caution": "Some of these results are doubtful; see the notes after them.", "values": {"surface_energy_J_per_m2": 0.16, "ionisation_energy_eV": 8.28, "electron_affinity_eV": 0.01, "ionisation_energy_hse06_eV": 9.37, "electron_affinity_hse06_eV": -0.2, "tensile_surface_stress_averaged_over_directions_N_per_m": 0.0, "outer_atoms_move_out_from_slab_middle_A": {"Cs": -0.16}}, "structure": {"cell": {"a": 6.382, "c": 4.982}, "sites": [["Cs", "2d", "1/3", "2/3", 0.3033], ["Hf", "1a", 0, 0, 0], ["F", "6i", 0.1514, 0.8486, 0.7778]], "relaxed_in": "r²SCAN", "starting_structure": "a measured one from the Crystallography Open Database", "slab": {"atoms": 45, "thickness_A": 24.9, "surface_cell": {"a": 6.38, "b": 6.38, "gamma": 120.0}}}, "ground_state": {"method": "r²SCAN", "program": "dft", "energy_above_hull_meV_per_atom": 0, "magnetic_order": "none"}, "notes_on_the_results": {"notes": ["The gap is wider than any in our tests, so the band edges may be off by more than in those.", "The remaining notes are on the crystal's structure and ground state.", "Learned potentials relaxed some other structures of this formula and put them higher, and DFT didn't calculate them, so one may still be lower."]}, "run_times": {"this_property": ["The learned potential PET-OMat, first guess at the structure, which DFT may not use (9 atoms): 8 s on 4 vCPUs (AMD EPYC).", "The learned potential PET-OMat, screening and relaxations of candidate slabs, 3 runs (at most 128 atoms): from 42 s (1 face) to 4.1 min (12 faces) on 16 vCPUs, summing to 5.7 min.", "r²SCAN relaxation in a fixed cell, 6 runs (cell with vacuum): from 8 s (36 atoms, 12 k-points, 2 steps) to 29 s (45 atoms, 9 k-points, 6 steps) on 16 vCPUs, summing to 2.1 min.", "r²SCAN single point, 7 runs: from 7 s (9 atoms, 80 k-points) to 30 s (27 atoms, 16 k-points, cell with vacuum) on 4 vCPUs (Intel Xeon), summing to 2.1 min.", "r²SCAN single point, 5 runs (cell with vacuum): from 6 s (27 atoms, 20 k-points) to 23 s (36 atoms, 20 k-points) on 16 vCPUs, summing to 76 s.", "r²SCAN single point with band energies, 3 runs (cell with vacuum): from 16 s (36 atoms, 20 k-points, bands at 22 k-points) to 76 s (45 atoms, 16 k-points, bands at 13 k-points) on 16 vCPUs, summing to 1.9 min.", "r²SCAN single point with band energies, 2 runs (9 atoms, bands at 1 k-point): 5 s (36 k-points) and 5 s (60 k-points) on 4 vCPUs (Intel Xeon).", "HSE06 single point with band energies (9 atoms, 36 k-points, bands at 2 k-points): 20 s on 16 vCPUs (Intel Xeon).", "HSE06 single point, 3 runs (27 atoms, cell with vacuum): from 12 s (4 k-points) to 38 s (6 k-points) on 16 vCPUs, summing to 70 s.", "Together these used 3.5 vCPU-hours.", "These runs were for 3 cuts of its faces together."]}}